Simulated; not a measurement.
{"formula": "MoS2", "space_group": "P6_3/mmc", "property": "a dopant's or impurity's charge states, levels and formation energy", "of": {"defect": "Ce on Mo's site"}, "series": ["Guests on Mo's site in MoS2 (P6_3/mmc)", "Ce on Mo's site in different crystals"], "results": {"r²SCAN+rVV10": {"method": {"name": "r²SCAN+rVV10 supercell at one k-point, searched from several starting structures in PBEsol, corrected for its size, and set against HSE06's band edges, with the energies of the states that are stable or nearly so from a larger supercell of 114 atoms at four k-points", "program": "VASP 6.6.1 for the supercells and the alignment of the band edges, and our DFT code for the host's permittivities, gap in HSE06 and competing phases, with our own scripts for the search, the relaxations and the size correction", "known_error": "Levels of a 4f shell weren't checked against measurement. In r²SCAN, Eu's lay 1.1 and 2.9 eV nearer the valence band, in two crystals, than an empirical model of spectra puts them. Formation energies were checked only for 8 interstitial 3d metals in Si, and were 0.43 eV (16%) from measured ones on average, and mostly too low.", "formation_energies": "They are VASP's, all lowered by 0.05 eV, which is our DFT code's difference from it on single points at a charge of −2, each with its own elements. That is because VASP's PAW files here are lighter."}, "values": {"host_band_gap_in_HSE06_eV": 1.48, "stable_charges": [0, -1, -2], "transition_levels": [{"charges": "0/-1", "above_valence_band_eV": 0.31, "below_conduction_band_eV": 1.17}, {"charges": "-1/-2", "above_valence_band_eV": 0.68, "below_conduction_band_eV": 0.8}], "formation_energy_with_fermi_level_at_valence_band_top_eV": {"+1": 4.65, "0": 4.16, "-1": 4.47, "-2": 5.15}, "formation_energy_with_fermi_level_in_mid_gap_eV": 3.67, "growth_for_these_energies": {"favours_the_defect": "most", "chemical_potentials_from_elements_at_0_K_eV": {"Ce": -6.04, "Mo": -2.77}, "in_equilibrium_with": ["solid CeS₂ from the Materials Project"]}, "unpaired_electrons": {"0": null, "-1": 1, "-2": 0}, "capture_of_a_carrier": {"check_of_the_relaxation_energy": {"method": "r²SCAN+rVV10 in VASP, on its own structures, corrected for each cell's size", "in_the_first_supercell_at_one_k_point_eV": 0.04, "in_114_atoms_with_four_k_points_eV": 0.01}, "charge_before": -1, "captures": "electron", "zero_phonon_line_eV": 0.8, "relaxation_energy_eV": 0.04, "mean_phonon_energy_meV": null, "huang_rhys_factor": null, "classical_barrier_to_nonradiative_capture_eV": null, "emission_peak_if_radiative_eV": 0.76, "emission_width_at_300_K_eV": 0.1}}, "bader_charges": {"method": "Bader's partition of r²SCAN+rVV10's density in our DFT code, on VASP's structures and spins, in units of e. They are usually much smaller than formal charges.", "by_the_cell's_charge": {"0": {"guest": 1.65, "atom_that_it_replaces": 1.32, "nearest_neighbours": [{"element": "S", "count": 6, "mean_charge": -0.72, "in_the_perfect_crystal": -0.66}]}, "−1": {"guest": 1.62, "atom_that_it_replaces": 1.32, "nearest_neighbours": [{"element": "S", "count": 6, "mean_charge": -0.75, "in_the_perfect_crystal": -0.66}]}, "−2": {"guest": 1.59, "atom_that_it_replaces": 1.32, "nearest_neighbours": [{"element": "S", "count": 6, "mean_charge": -0.79, "in_the_perfect_crystal": -0.66}]}}}, "second_code": {"method": "Our DFT code repeated the stable states in r²SCAN+rVV10 as single points on VASP's structures and spins, with its own PAW files and its own energies of the elements. It then searched each for a lower electronic state, with the spin free and the atoms held. The structures, the band edges, any change in a larger supercell and any hydrogen-like estimate are taken from the first calculation, so those aren't checked.", "levels_above_valence_band": {"(0/−1)": {"VASP_eV": 0.31, "dft_eV": 0.3, "difference_as_percent_of_the_gap": -0.6}, "(−1/−2)": {"VASP_eV": 0.68, "dft_eV": 0.66, "difference_as_percent_of_the_gap": -1.4}}, "formation_energy_from_the_elements_in_mid_gap": {"VASP_eV": 0.45, "dft_eV": 0.4, "difference_as_percent": -11.5}, "search_by_charge": {"0": "It found no state more than 0.05 eV lower.", "−1": "It found no state more than 0.05 eV lower.", "−2": "It found no state more than 0.05 eV lower."}}, "g0w0": {"method": "Our DFT code ran G₀W₀ from r²SCAN, without spin–orbit coupling, on the host's own cell, with a k-mesh of 5×5×2, and on the defect's closed shells, with the supercell's 54 sites and one k-point. A closed shell's quasiparticle gives the level with the atoms held, and our own code corrects that for the cell's size, taking its charge as a point. It also adds the change that treating the layers as dielectric slabs makes to r²SCAN+rVV10's level in that cell. VASP's energy of the relaxation that follows is added where an electron leaves, and subtracted where one arrives. A level that takes several electrons at once is the mean of its steps. These levels weren't converged in the cell's size or checked against measurements, and a d or f level can depend strongly on the functional from which G₀W₀ starts.", "host's_gap_eV": 1.41, "levels": {"(0/−1)": {"r²SCAN+rVV10's_level_as_percent_of_HSE06's_gap": 21, "G₀W₀'s_level_above_its_valence_band_eV": 0.26, "as_percent_of_its_gap": 18, "steps": [{"from_charge": 0, "to_charge": -1, "G₀W₀'s_level_with_the_atoms_held_eV": 0.18, "r²SCAN+rVV10's_relaxation_energy_eV": 0.03, "change_in_a_larger_supercell_eV": 0.1}]}, "(−1/−2)": {"r²SCAN+rVV10's_level_as_percent_of_HSE06's_gap": 46, "G₀W₀'s_level_above_its_valence_band_eV": 0.66, "as_percent_of_its_gap": 46, "steps": [{"from_charge": -2, "to_charge": -1, "G₀W₀'s_level_with_the_atoms_held_eV": 0.57, "r²SCAN+rVV10's_relaxation_energy_eV": 0.01, "change_in_a_larger_supercell_eV": 0.07}]}}}}, "HSE06": {"method": {"name": "HSE06 supercell at one k-point, with the atoms relaxed from where r²SCAN+rVV10 left them after a search in PBEsol, and corrected for its size, with r²SCAN+rVV10's changes of energy in a larger supercell of 114 atoms at four k-points", "program": "Our DFT code, after the semilocal runs in VASP 6.6.1, with our own scripts for the search, the relaxations and the size correction", "known_error": "Levels of a 4f shell weren't checked against measurement. In r²SCAN, Eu's lay 1.1 and 2.9 eV nearer the valence band, in two crystals, than an empirical model of spectra puts them."}, "values": {"host_band_gap_eV": 1.35, "stable_charges": [0, -1, -2], "transition_levels": [{"charges": "0/-1", "above_valence_band_eV": 0.1, "below_conduction_band_eV": 1.25}, {"charges": "-1/-2", "above_valence_band_eV": 0.47, "below_conduction_band_eV": 0.88}], "capture_of_a_carrier": {"check_of_the_relaxation_energy": {"method": "r²SCAN+rVV10 in VASP, on its own structures, corrected for each cell's size", "in_the_first_supercell_at_one_k_point_eV": 0.04, "in_114_atoms_with_four_k_points_eV": 0.01}, "charge_before": -1, "captures": "electron", "zero_phonon_line_eV": 0.88, "relaxation_energy_eV": 0.02, "mean_phonon_energy_meV": null, "huang_rhys_factor": null, "classical_barrier_to_nonradiative_capture_eV": null, "emission_peak_if_radiative_eV": 0.85, "emission_width_at_300_K_eV": 0.08}}}, "DD-RSH-CAM": {"method": {"name": "DD-RSH-CAM supercell at one k-point, with the atoms relaxed from where r²SCAN+rVV10 left them after a search in PBEsol, and corrected for its size, with r²SCAN+rVV10's changes of energy in a larger supercell of 114 atoms at four k-points", "program": "Our DFT code, after the semilocal runs in VASP 6.6.1, with our own scripts for the search, the relaxations and the size correction", "known_error": "Levels of a 4f shell weren't checked against measurement. In r²SCAN, Eu's lay 1.1 and 2.9 eV nearer the valence band, in two crystals, than an empirical model of spectra puts them."}, "values": {"host_band_gap_eV": 1.38, "stable_charges": [0, -1, -2], "transition_levels": [{"charges": "0/-1", "above_valence_band_eV": 0.13, "below_conduction_band_eV": 1.25}, {"charges": "-1/-2", "above_valence_band_eV": 0.49, "below_conduction_band_eV": 0.89}], "capture_of_a_carrier": {"check_of_the_relaxation_energy": {"method": "r²SCAN+rVV10 in VASP, on its own structures, corrected for each cell's size", "in_the_first_supercell_at_one_k_point_eV": 0.04, "in_114_atoms_with_four_k_points_eV": 0.01}, "charge_before": -1, "captures": "electron", "zero_phonon_line_eV": 0.89, "relaxation_energy_eV": 0.02, "mean_phonon_energy_meV": null, "huang_rhys_factor": null, "classical_barrier_to_nonradiative_capture_eV": null, "emission_peak_if_radiative_eV": 0.87, "emission_width_at_300_K_eV": 0.08}}}}, "agreement": "The functionals r²SCAN+rVV10, HSE06 and DD-RSH-CAM agree that this defect can turn negative (an acceptor level), and that it is stable at a charge of 0, −1 and −2. A level counts here however deep it is, and needn't dope the crystal. Of the levels that can be compared, (0/−1) differs most: r²SCAN+rVV10, HSE06 and DD-RSH-CAM put it 21%, 7% and 9% of the way up their gaps, and differ by 14% of the gap. These results aren't independent: the hybrids start from r²SCAN+rVV10's structures and spins, or from each other's, and try no other charge, and r²SCAN+rVV10 takes HSE06's band edges.", "formation_energy_from_the_elements_in_mid_gap": {"about": "The guest comes from its element at 0 K, and any atom that it replaces returns to its own, so no compound limits their chemical potentials. The Fermi level is in the middle of HSE06's gap, and each method has its own lowest charge there. The elements have r²SCAN's structures and magnetic orders in each method, but for weak moments and moves worth under 0.05 eV, and any change that r²SCAN found in a larger supercell is added in each. Unless it's noted otherwise, the r²SCAN and rev-vdW-DF2 values are VASP's, shifted by our DFT code's difference from it on single points in r²SCAN. The HSE06 value comes from the same code and supercells as its levels, with no dispersion forces. The rev-vdW-DF2 value comes from single points in VASP on r²SCAN's structures and spins, at each charge within 0.5 eV of the lowest in r²SCAN. HSE06's and rev-vdW-DF2's formation energies haven't been checked against measurements. HSE06's value rests on elemental Ce and Mo, and a hybrid is poorly suited to a metal with partly filled d bands.", "r²SCAN+rVV10": {"program": "VASP, shifted towards our DFT code", "charge": -2, "energy_eV": 0.4}, "HSE06": {"program": "our DFT code", "charge": -2, "energy_eV": -0.19, "by_charge_with_fermi_level_at_valence_band_top_eV": {"0": 0.59, "−1": 0.69, "−2": 1.16}}, "rev-vdW-DF2": {"program": "VASP, shifted towards our DFT code", "charge": -2, "energy_eV": 0.48}, "agreement": {"on_the_sign": "they disagree", "spread_eV": 0.67, "spread_as_percent_of_the_mean_size": 188}}, "explaining_quantities": {"about": "These are for the first supercell, and the charges that came out stable, except those whose energy is only an estimate. Each functional relaxes from the last one's structure, and stops once it's predicted to gain under 8 meV more (16 in r²SCAN, after its first step), so distances may be a few hundredths of an Å off its own minimum, or still the last one's. One k-point can split bonds that should be equal, by as much as 6% for a soft centre in a narrow gap, and so a splitting of that size doesn't show a real distortion. A guest's move off its site may be false too. Orbitals are Kohn–Sham ones at the supercell's one k-point, which misses the band edges, and count from that functional's own valence-band top with no correction for the cell's charge, so they aren't transition levels. The nearest atoms needn't all be bonded.", "host_band_edges_on_r²SCAN+rVV10's_structure_with_the_mean_potentials_aligned": {"r²SCAN+rVV10": {"valence_band_top_eV": 0.0, "conduction_band_bottom_eV": 1.02}, "HSE06": {"valence_band_top_eV": -0.29, "conduction_band_bottom_eV": 1.19}}, "host_static_permittivity_in_r²SCAN_principal_values": [5.8, 14.8, 14.8], "r²SCAN+rVV10": {"moments_and_shares": "within VASP's atomic spheres", "nearest_atoms_of_the_replaced_atom_Å": {"S": [2.4, 2.4, 2.4, 2.4, 2.4, 2.41]}, "by_charge": {"0": {"is_settled": false, "no_atom_moved_in_this_functional": true, "nearest_atoms_Å": {"S": [2.6, 2.6, 2.61, 2.61, 2.62, 2.62], "Mo": [3.21, 3.21, 3.23, 3.23, 3.23, 3.24]}, "guest_off_its_site_Å": 0.02, "largest_move_of_a_host_atom_Å": 0.23, "the_cell's_moment_μB": 0, "highest_filled_orbital": {"eV": -0.37, "percent_on_the_guest": 8}, "lowest_empty_orbital": {"eV": -0.06, "percent_on_the_guest": 11}}, "-1": {"no_atom_moved_in_this_functional": true, "nearest_atoms_Å": {"S": [2.6, 2.61, 2.62, 2.62, 2.62, 2.62], "Mo": [3.22, 3.22, 3.23, 3.23, 3.23, 3.24]}, "guest_off_its_site_Å": 0.02, "largest_move_of_a_host_atom_Å": 0.23, "the_cell's_moment_μB": 1, "moment_on_the_guest_μB": 0.11, "highest_filled_orbital": {"eV": 0.01, "percent_on_the_guest": 11}, "lowest_empty_orbital": {"eV": 0.2, "percent_on_the_guest": 12}}, "-2": {"no_atom_moved_in_this_functional": true, "nearest_atoms_Å": {"S": [2.61, 2.61, 2.62, 2.62, 2.62, 2.62], "Mo": [3.22, 3.22, 3.22, 3.22, 3.23, 3.23]}, "guest_off_its_site_Å": 0.02, "largest_move_of_a_host_atom_Å": 0.23, "the_cell's_moment_μB": 0, "highest_filled_orbital": {"eV": 0.35, "percent_on_the_guest": 12}, "lowest_empty_orbital": {"eV": 1.17, "percent_on_the_guest": 0}}}}, "HSE06": {"moments_and_shares": "Hirshfeld's and Voronoi's, in our DFT code", "nearest_atoms_of_the_replaced_atom_Å": {"S": [2.39, 2.39, 2.39, 2.39, 2.39, 2.39]}, "by_charge": {"0": {"no_atom_moved_in_this_functional": true, "nearest_atoms_Å": {"S": [2.59, 2.59, 2.6, 2.6, 2.6, 2.61], "Mo": [3.21, 3.21, 3.23]}, "guest_off_its_site_Å": 0.02, "largest_move_of_a_host_atom_Å": 0.23, "the_cell's_moment_μB": 0, "highest_filled_orbital": {"eV": -0.48, "percent_on_the_guest": 5}, "lowest_empty_orbital": {"eV": 0.18, "percent_on_the_guest": 8}}, "-1": {"no_atom_moved_in_this_functional": true, "nearest_atoms_Å": {"S": [2.59, 2.59, 2.6, 2.6, 2.61, 2.61], "Mo": [3.22, 3.22, 3.23, 3.23, 3.23, 3.24]}, "guest_off_its_site_Å": 0.02, "largest_move_of_a_host_atom_Å": 0.23, "the_cell's_moment_μB": 1, "moment_on_the_guest_μB": 0.11, "highest_filled_orbital": {"eV": -0.04, "percent_on_the_guest": 8}, "lowest_empty_orbital": {"eV": 0.52, "percent_on_the_guest": 9}}, "-2": {"nearest_atoms_Å": {"S": [2.59, 2.59, 2.6, 2.6, 2.6, 2.6], "Mo": [3.22, 3.22, 3.22, 3.23, 3.23, 3.23]}, "guest_off_its_site_Å": 0.01, "largest_move_of_a_host_atom_Å": 0.22, "the_cell's_moment_μB": 0, "highest_filled_orbital": {"eV": 0.35, "percent_on_the_guest": 9}, "lowest_empty_orbital": {"eV": 1.51, "percent_on_the_guest": 0}}}}, "DD-RSH-CAM": {"moments_and_shares": "Hirshfeld's and Voronoi's, in our DFT code", "nearest_atoms_of_the_replaced_atom_Å": {"S": [2.39, 2.39, 2.39, 2.39, 2.39, 2.39]}, "by_charge": {"0": {"no_atom_moved_in_this_functional": true, "nearest_atoms_Å": {"S": [2.59, 2.59, 2.6, 2.6, 2.6, 2.61], "Mo": [3.21, 3.21, 3.23]}, "guest_off_its_site_Å": 0.02, "largest_move_of_a_host_atom_Å": 0.23, "the_cell's_moment_μB": 0, "highest_filled_orbital": {"eV": -0.45, "percent_on_the_guest": 5}, "lowest_empty_orbital": {"eV": 0.25, "percent_on_the_guest": 7}}, "-1": {"no_atom_moved_in_this_functional": true, "nearest_atoms_Å": {"S": [2.59, 2.59, 2.6, 2.6, 2.61, 2.61], "Mo": [3.22, 3.22, 3.23, 3.23, 3.23, 3.24]}, "guest_off_its_site_Å": 0.02, "largest_move_of_a_host_atom_Å": 0.23, "the_cell's_moment_μB": 1, "moment_on_the_guest_μB": 0.09, "highest_filled_orbital": {"eV": -0.03, "percent_on_the_guest": 7}, "lowest_empty_orbital": {"eV": 0.55, "percent_on_the_guest": 8}}, "-2": {"no_atom_moved_in_this_functional": true, "nearest_atoms_Å": {"S": [2.6, 2.6, 2.61, 2.61, 2.61, 2.61], "Mo": [3.22, 3.22, 3.22, 3.22, 3.23, 3.23]}, "guest_off_its_site_Å": 0.02, "largest_move_of_a_host_atom_Å": 0.23, "the_cell's_moment_μB": 0, "highest_filled_orbital": {"eV": 0.33, "percent_on_the_guest": 8}, "lowest_empty_orbital": {"eV": 1.53, "percent_on_the_guest": 0}}}}}, "structure": {"host": {"relaxed_in": "r²SCAN+rVV10", "relaxed_by": "our DFT code", "cell": {"a": 3.173, "c": 12.436}, "sites": [["Mo", "2c", "1/3", "2/3", 0.25], ["S", "4f", "1/3", "2/3", 0.6249]], "starting_structure": "a measured one from the Crystallography Open Database"}, "defect_in_r²SCAN+rVV10": {"supercell_vectors_Å": [[9.52, 0.0, 0.0], [4.76, 8.244, 0.0], [0.0, 0.0, 12.436]], "the_16_nearest_atoms_from_the_guest_by_charge_Å": {"0, not settled": [["S", -1.75, -1.01, -1.63], ["S", -1.75, -1.0, 1.64], ["S", 1.79, -1.0, -1.62], ["S", 1.78, -1.0, 1.63], ["S", 0.02, 2.05, -1.62], ["S", 0.02, 2.05, 1.63], ["Mo", -1.62, -2.77, 0.01], ["Mo", -3.21, -0.01, 0.01], ["Mo", 1.66, -2.77, 0.01], ["Mo", 3.23, -0.01, 0.01], ["Mo", -1.57, 2.83, 0.01], ["Mo", 1.6, 2.81, 0.01], ["S", 0.03, -3.63, -1.52], ["S", 0.03, -3.63, 1.54], ["S", -3.14, 1.85, -1.52], ["S", -3.14, 1.85, 1.54]], "-1": [["S", -1.75, -1.0, -1.64], ["S", -1.75, -1.0, 1.65], ["S", 1.78, -1.0, -1.64], ["S", 1.78, -1.0, 1.64], ["S", 0.02, 2.05, -1.63], ["S", 0.02, 2.04, 1.64], ["Mo", -1.62, -2.78, 0.01], ["Mo", -3.22, -0.01, 0.01], ["Mo", 1.65, -2.77, 0.01], ["Mo", -1.58, 2.82, 0.01], ["Mo", 3.23, -0.01, 0.01], ["Mo", 1.6, 2.81, 0.01], ["S", 0.02, -3.64, -1.53], ["S", 0.02, -3.64, 1.54], ["S", -3.15, 1.85, -1.53], ["S", -3.15, 1.85, 1.54]], "-2": [["S", -1.75, -1.0, 1.66], ["S", -1.75, -1.0, -1.66], ["S", 0.02, 2.03, -1.65], ["S", 1.77, -0.99, 1.66], ["S", 0.02, 2.03, 1.66], ["S", 1.77, -0.99, -1.66], ["Mo", 1.64, -2.77, 0.0], ["Mo", -1.62, -2.78, 0.0], ["Mo", -1.58, 2.81, 0.0], ["Mo", -3.22, 0.0, 0.0], ["Mo", 3.23, -0.01, 0.0], ["Mo", 1.6, 2.81, 0.0], ["S", 0.02, -3.64, -1.53], ["S", 0.02, -3.64, 1.54], ["S", -3.16, 1.85, 1.54], ["S", -3.16, 1.85, -1.54]]}}}, "notes": {"on all the methods": ["Charges from +2 to −2 were calculated, in a supercell of 54 atoms whose images lie 9.5 Å apart. There, at one mean-value k-point, away from Γ, VASP relaxed 34 defect structures with PBEsol, and then, with r²SCAN+rVV10, the best at each charge that the defect held. A relaxation stops, often at its first step in the second functional, once it is predicted to gain under 4 meV more in the first or 8 meV in the second (16 after its first step), and that gain is counted. One that runs out of steps may have up to 50 meV left. The size correction (after Kumagai and Oba) uses a static permittivity of 5.8 to 14.8 by axis. That correction takes the crystal as uniform, and served for the search's comparisons of sites, structures and spins in PBEsol and r²SCAN+rVV10, and for relaxation energies. For the formation energies and levels it was then replaced, in each functional and supercell, by a like correction for a Gaussian charge in a stack of dielectric slabs, one for each layer, with 0.7 Å of vacuum between them and the same overall permittivities. That includes a dipole across the nearest gap between layers, whose size was matched to the far atoms' potentials. None of the tests against measurements used the slabs. Of the structures in PBEsol, 12 began from random distortions, at charges of 0, −1 and −2. Where PBEsol left other forms near the best there, the lowest few were relaxed in r²SCAN+rVV10 too. That stage found no clearly lower state that is counted.", "An electron that might trap itself beside it wasn't sought.", "At a charge of 0 the larger supercell changed the energy by far more than is usual, so the two cells may have relaxed to different structures, and the energies and levels there are less sure.", "Only the nearest neighbours are listed, so longer bonds may be left out.", "Every value leaves out spin–orbit coupling, which in r²SCAN+rVV10 hardly changes the host's gap.", "The host was relaxed with its symmetry kept. On a coarser k-mesh that both codes took, VASP's gap with the supercell's PAW files differs from our DFT code's in HSE06 by +0.013 eV (+0.9%), and in DD-RSH-CAM by +0.011 eV (+0.7%).", "DD-RSH-CAM's share of exact exchange comes from the electronic permittivity in r²SCAN, and wasn't made self-consistent. Fitted to the screening in the random-phase approximation on r²SCAN's bands, its inverse range is 1.39 Å⁻¹.", "The search can still miss a lower structure. In 91 settled defects of a random sample, twelve further random starting structures at each charge that they held lowered the least energy at some Fermi level by over 0.1 eV in 11, in r²SCAN's first supercell. The median of those falls was 0.4 eV (17% of the gap), and the largest 1.9 eV. Counting unstable charges too, 27 of 424 states fell by over 0.1 eV. This record's values include no such further random structures.", "To scale any error here, 0.1 eV is 6.8% of this crystal's gap in HSE06. The tests and other runs of ours that the methods' notes cite mostly used earlier builds of the programs."], "on r²SCAN+rVV10": ["Aligned by the mean electrostatic potential, HSE06's valence-band top lies 0.29 eV below r²SCAN+rVV10's, and its conduction-band bottom 0.17 eV above r²SCAN+rVV10's, whose gap is 1.02 eV with the supercell's settings. Unless it is said below, a deep level stays put while those edges move, so its depth changes by that edge's shift.", "With r²SCAN+rVV10, VASP also relaxed the states that are stable or nearly so in a larger supercell, of 114 atoms whose images lie 13.8 Å apart, and corrected them likewise. That changed their energies by −0.46 eV at 0, −0.36 eV at −1 and −0.28 eV at −2. In that cell they and the perfect crystal were last relaxed with four k-points in place of one, which by itself changed their energies by up to 0.02 eV. The results include those changes, while the structures and the relaxation that follows a capture are the first cell's. Any other charge takes the change of the nearest one that was repeated. Counting from the valence-band top, the first cell alone gave (0/−1) at 0.21 eV; (−1/−2) at 0.60 eV. A still larger cell might move the formation energy by up to as much again, either way.", "Where one more hole or electron leaves the structure and the other spins much as they were, the number of such carriers that are taken to move with their band edge grows by at most one, and beyond the stable charges it doesn't fall. ", "No positive state was found to be stable in the gap (though the crossing (+1/0) lies only 0.49 eV inside the valence band).", "At a charge of 0, it has 6 S at 2.61 Å, where Mo had 6 S at 2.40 Å. At a charge of −1, with one unpaired electron and 77% of the atoms' spin on six Mo and one Ce, it has 6 S at 2.61 Å, where Mo had 6 S at 2.40 Å. At a charge of −2, it has 6 S at 2.62 Å, where Mo had 6 S at 2.40 Å.", "At a charge of −1 the defect can capture an electron from the conduction-band bottom, which frees 0.80 eV. The atoms then move, by 0.4 amu^½ Å in mass-weighted distance, and give 0.04 eV to phonons, so the emission peaks at 0.76 eV. They relax too little within the cell for the phonons' energy to be told from noise, but by a classical estimate the band is 0.10 eV wide at half its height at 300 K. As it came, that energy is 41 meV, for a Huang–Rhys factor of 0.9, which is only for information. The two states' parabolas cross 3.9 eV up, which is the classical barrier to capture without light. Any error in HSE06's gap passes into these energies. This isn't the light of a transition within Ce's own d or f shells, which wasn't calculated. With so little relaxation the barrier can't be told from noise either. In our tests of an earlier version of this method in GaN, emission peaks were 0.15 to 0.9 eV too low, or 4 to 26% of its gap.", "Each layer's mean position in its plane was held, since in a supercell one defect can make whole layers slide, as it couldn't in a large crystal. Where Ce has a partly filled d or f shell, its levels are less sure, since r²SCAN misplaces such a shell. The spin isn't settled, since in the first supercell, with two unpaired electrons the charge of 0 lies only about 0.08 eV higher than with none. Spin–orbit coupling is left out, though it is strong in the f shell of Ce. No sure result came of the search for a distortion that traps a hole at a charge of 0, so a lower state at a charge of +1 may have been missed.", "With the Fermi level at the valence-band top, the formation energy is 5.50 eV at a charge of +2. By these runs that charge is never stable, and in a larger cell the defect may not keep it.", "At a charge of +1, where it isn't stable, the last carriers may be the band's own, which only so small a cell holds near the defect.", "The chemical potentials rest on energies at 0 K in r²SCAN+rVV10, by our DFT code, of the elements, the host and any competing phases, each relaxed within its symmetry and searched for lower magnetic states in small cells. Those phases were picked from lists of known and predicted crystals by earlier calculations and learned potentials' estimates, so one may have been missed. Unmeasured cells that seem to be only the host with a little of the guest weren't counted.", "The formation energy depends only on the difference between the two chemical potentials, and other pairs may give the same."], "on HSE06": ["Our DFT code then relaxed the perfect cell and six of the defect's structures in HSE06, on the same lattice but without dispersion forces. The perfect cell's atoms moved by up to 0.02 Å, which gained 0.14 eV, and the defect's structures were given the same moves beforehand. The valence-band top and the gap of 1.35 eV are HSE06's by our DFT code for the crystal's own cell, whose atoms were relaxed likewise, but on a k-mesh and with its symmetry kept. That narrowed the gap by 0.13 eV.", "At each structure's end our DFT code searched for a lower electronic state, with the net spin free. The atoms were held in that search, so it can miss a state that is lower only once they have moved. For the states that count it found none more than 0.03 eV lower.", "With r²SCAN+rVV10, VASP also relaxed the states that are stable or nearly so in a larger supercell, of 114 atoms whose images lie 13.8 Å apart, and corrected them likewise. That changed their energies by −0.46 eV at 0, −0.36 eV at −1 and −0.28 eV at −2. In that cell they and the perfect crystal were last relaxed with four k-points in place of one, which by itself changed their energies by up to 0.02 eV. HSE06 wasn't run in that cell, and its energies at those charges are given the same changes. Any other charge takes the change of the nearest one that was repeated.", "As the Fermi level rises through the gap, the defect's charge goes from 0 to −1, then −2. (0/−1) lies 0.10 eV above the valence-band top and 1.25 eV below the conduction-band bottom. (−1/−2) lies 0.47 eV above the valence-band top and 0.88 eV below the conduction-band bottom. No positive state was found to be stable in the gap.", "Counting from the valence-band top, the study from r²SCAN+rVV10's energies, in HSE06's gap of 1.48 eV on r²SCAN's structure, has (0/−1) at 0.31 eV; (−1/−2) at 0.68 eV.", "At a charge of 0, it has 6 S at 2.60 Å, where Mo had 6 S at 2.39 Å. At a charge of −1, with one unpaired electron and 66% of the atoms' spin on six Mo and one Ce, it has 6 S at 2.60 Å, where Mo had 6 S at 2.39 Å. At a charge of −2, it has 6 S at 2.60 Å, where Mo had 6 S at 2.39 Å.", "In HSE06 some of the charge is in a band at a charge of +2 and +1, so those are left out.", "The defect's own relaxation in HSE06 gained 0.00 eV at 0, 0.00 eV at −1 and 0.00 eV at −2.", "At a charge of −1 the defect can capture an electron from the conduction-band bottom, which frees 0.88 eV. The atoms then move, by 0.4 amu^½ Å in mass-weighted distance, and give 0.02 eV to phonons, so the emission peaks at 0.85 eV. They relax too little within the cell for the phonons' energy to be told from noise, but by a classical estimate the band is 0.08 eV wide at half its height at 300 K. As it came, that energy is 40 meV, for a Huang–Rhys factor of 0.6, which is only for information. The two states' parabolas cross 7.4 eV up, which is the classical barrier to capture without light. Any error in HSE06's gap passes into these energies. This isn't the light of a transition within Ce's own d or f shells, which wasn't calculated. With so little relaxation the barrier can't be told from noise either. This hybrid's light, as it's calculated here, wasn't checked against measurement.", "Each layer's mean position in its plane was held, since in a supercell one defect can make whole layers slide, as it couldn't in a large crystal. Where Ce has a partly filled d or f shell, its levels are less sure, since its starting structures and spins come from semilocal functionals, and a hybrid too can misplace such a shell. Spin–orbit coupling is left out, though it is strong in the f shell of Ce. No sure result came of the search for a distortion that traps a hole at a charge of 0, so a lower state at a charge of +1 may have been missed."], "on DD-RSH-CAM": ["Our DFT code then relaxed the perfect cell and six of the defect's structures in DD-RSH-CAM, on the same lattice but without dispersion forces. The perfect cell's atoms moved by up to 0.02 Å, which gained 0.14 eV, and the defect's structures were given the same moves beforehand. The valence-band top and the gap of 1.38 eV are DD-RSH-CAM's by our DFT code for the crystal's own cell, whose atoms were relaxed likewise, but on a k-mesh and with its symmetry kept. That narrowed the gap by 0.11 eV. DD-RSH-CAM's share of exact exchange falls from 100% at short range to 8% at long range, which is the inverse of the crystal's electronic permittivity, and is half way between at 0.3 Å. Where a band edge is made of d levels whose shell isn't full, DD-RSH-CAM's gap can be far too wide: by 1 to 3 eV in the monoxides from MnO to NiO (Liu et al., 2020, J. Phys.: Condens. Matter 32, 015502). In our tests it is 0.7 eV too wide in TiO₂, whose shell is empty, and in LiCoO₂, whose cobalt has no moment, it is 6.5 eV where HSE06 gives 4.2.", "At each structure's end our DFT code searched for a lower electronic state, with the net spin free. The atoms were held in that search, so it can miss a state that is lower only once they have moved. For the states that count it found none more than 0.03 eV lower.", "With r²SCAN+rVV10, VASP also relaxed the states that are stable or nearly so in a larger supercell, of 114 atoms whose images lie 13.8 Å apart, and corrected them likewise. That changed their energies by −0.46 eV at 0, −0.36 eV at −1 and −0.28 eV at −2. In that cell they and the perfect crystal were last relaxed with four k-points in place of one, which by itself changed their energies by up to 0.02 eV. DD-RSH-CAM wasn't run in that cell, and its energies at those charges are given the same changes. Any other charge takes the change of the nearest one that was repeated.", "As the Fermi level rises through the gap, the defect's charge goes from 0 to −1, then −2. (0/−1) lies 0.13 eV above the valence-band top and 1.25 eV below the conduction-band bottom. (−1/−2) lies 0.49 eV above the valence-band top and 0.89 eV below the conduction-band bottom. No positive state was found to be stable in the gap (though the crossing (+1/0) lies only 0.38 eV inside the valence band).", "Counting from the valence-band top, the study from r²SCAN+rVV10's energies, in HSE06's gap of 1.5 eV, has (0/−1) at 0.31 eV; (−1/−2) at 0.68 eV. That puts (0/−1) 1.17 eV and (−1/−2) 0.80 eV below HSE06's conduction-band bottom.", "At a charge of 0, it has 6 S at 2.60 Å, where Mo had 6 S at 2.39 Å. At a charge of −1, with one unpaired electron and 65% of the atoms' spin on six Mo and one Ce, it has 6 S at 2.60 Å, where Mo had 6 S at 2.39 Å. At a charge of −2, it has 6 S at 2.61 Å, where Mo had 6 S at 2.39 Å.", "In DD-RSH-CAM some of the charge is in a band at a charge of +2, so that state is left out.", "The defect's own relaxation in DD-RSH-CAM gained 0.00 eV at +1, 0.00 eV at 0, 0.00 eV at −1 and 0.00 eV at −2.", "At a charge of −1 the defect can capture an electron from the conduction-band bottom, which frees 0.89 eV. The atoms then move, by 0.4 amu^½ Å in mass-weighted distance, and give 0.02 eV to phonons, so the emission peaks at 0.87 eV. They relax too little within the cell for the phonons' energy to be told from noise, but by a classical estimate the band is 0.08 eV wide at half its height at 300 K. As it came, that energy is 40 meV, for a Huang–Rhys factor of 0.6, which is only for information. The two states' parabolas cross 8.0 eV up, which is the classical barrier to capture without light. Any error in DD-RSH-CAM's gap passes into these energies. This isn't the light of a transition within Ce's own d or f shells, which wasn't calculated. With so little relaxation the barrier can't be told from noise either. This hybrid's light, as it's calculated here, wasn't checked against measurement.", "Each layer's mean position in its plane was held, since in a supercell one defect can make whole layers slide, as it couldn't in a large crystal. Where Ce has a partly filled d or f shell, its levels are less sure, since its starting structures and spins come from semilocal functionals, and a hybrid too can misplace such a shell. Spin–orbit coupling is left out, though it is strong in the f shell of Ce. No sure result came of the search for a distortion that traps a hole at a charge of 0, so a lower state at a charge of +1 may have been missed."]}, "run_times": ["HSE06 single point, with a search for lower states, in our DFT code (54 atoms): 192 s on 8 vCPUs (AMD EPYC).", "HSE06 relaxation, with a search for lower states, in our DFT code (54 atoms): 106 s on 8 vCPUs (AMD EPYC).", "HSE06 band edges of the host in our DFT code (6 atoms): 6 s on 16 vCPUs (AMD EPYC).", "HSE06 relaxation of the host's own cell in our DFT code (6 atoms): 13 s on 8 vCPUs (AMD EPYC).", "HSE06 band edges of the host in our DFT code (6 atoms): 16 s on 8 vCPUs (Intel Xeon).", "HSE06 relaxation, with a search for lower states, in our DFT code, 6 runs (54 atoms): 17 to 43 s each on one H200.", "DD-RSH-CAM single point, with a search for lower states, in our DFT code (54 atoms): 242 s on 8 vCPUs (AMD EPYC).", "DD-RSH-CAM relaxation, with a search for lower states, in our DFT code (54 atoms): 112 s on 8 vCPUs (AMD EPYC).", "DD-RSH-CAM band edges of the host in our DFT code (6 atoms): 6 s on 16 vCPUs (AMD EPYC).", "DD-RSH-CAM relaxation of the host's own cell in our DFT code (6 atoms): 11 s on 8 vCPUs (AMD EPYC).", "DD-RSH-CAM band edges of the host in our DFT code (6 atoms): 17 s on 8 vCPUs (Intel Xeon).", "DD-RSH-CAM relaxation, with a search for lower states, in our DFT code, 6 runs (54 atoms): 28 to 65 s each on one H200.", "HSE06 single point, with a search for lower states, in our DFT code (54 atoms): 12 s on one H200.", "DD-RSH-CAM single point, with a search for lower states, in our DFT code (54 atoms): 12 s on one H200.", "HSE06 single point of a reference in our DFT code, 2 runs (1 atoms): 11 to 15 s each on 8 vCPUs (AMD EPYC).", "r²SCAN+rVV10 single point, with a search for lower states, in our DFT code, 4 runs (54 atoms): 63 to 320 s each on 8 vCPUs (AMD EPYC, Intel Xeon).", "r²SCAN+rVV10 single point of a reference in our DFT code, 2 runs (1 atoms): 4 s each on 8 vCPUs (AMD EPYC).", "G₀W₀ of the host in our DFT code (6 atoms): 5 s on 32 vCPUs (AMD EPYC).", "G₀W₀ of a doped supercell in our DFT code, 2 runs (54 atoms): 42 to 54 s each on 16 vCPUs (AMD EPYC)."]}